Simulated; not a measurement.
{"formula": "BaYZn3GaO7", "space_group": "P6_3mc", "property": "spin–orbit splittings at the band edges", "method": {"name": "r²SCAN with spin–orbit coupling", "program": "dft", "known_error": "In our tests on 11 semiconductors with no atom heavier than tellurium, r²SCAN's split-off energies were typically 5% under the measured ones (in Carrier and Wei, arXiv:cond-mat/0403409), while its gaps are usually too narrow, and its spin splittings have had only one test against measurement (Sakano et al., arXiv:1205.3005)."}, "notes": ["The bands, and so the gap, were made self-consistent with spin–orbit coupling, with no atom moved.", "The remaining notes are on the crystal's structure and ground state.", "The gap in r²SCAN is typically 20 to 30% too narrow, by our tests."], "structure": {"cell": {"a": 6.336, "c": 10.304}, "sites": [["Ba", "2b", "1/3", "2/3", 0], ["Y", "2b", "1/3", "2/3", 0.3488], ["Zn", "6c", 0.1708, 0.8292, 0.6643], ["Ga", "2a", 0, 0, 0.4137], ["O", "2a", 0, 0, 0.2326], ["O", "6c", 0.1588, 0.8412, 0.4719], ["O", "6c", 0.4929, 0.5071, 0.2144]], "relaxed_in": "r²SCAN", "starting_structure": "a calculated one from the Materials Project"}, "values": {"r²SCAN_gap_without_the_coupling_eV": 2.86, "r²SCAN_gap_with_the_coupling_eV": 2.85, "valence_top_at": "Γ", "conduction_bottom_at": "Γ", "valence_spin_splitting_meV": 0, "conduction_spin_splitting_meV": 0, "conduction_spin_splitting_coefficient_α_eV_Å": "under 0.05"}, "ground_state": {"method": "r²SCAN", "program": "dft", "energy_above_hull_meV_per_atom": 0, "magnetic_order": "none"}, "notes_on_the_results": {"notes": ["Without the coupling, neither edge is a threefold level that lies clear of the other bands, so no split-off energy is given.", "Spins at the valence edge: the band's two branches lie within 1 meV of each other. At Γ the level is fourfold, or nearly, so no one linear coefficient describes it.", "Spins at the conduction edge: the band's two branches lie within 1 meV of each other. Near Γ they have no splitting that is linear in k, or one with a coefficient under 0.05 eV Å."]}, "run_times": {"this_property": ["r²SCAN+SOC single point with band energies (26 atoms, 48 k-points, with a search for the band edges over many further k-points): 84 s on 16 vCPUs (AMD EPYC)."]}}